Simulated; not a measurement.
{"formula": "Y2Ru2In", "space_group": "Immm", "property": "orbital make-up of the electronic states", "method": {"name": "r²SCAN, with Löwdin's projections of the states", "program": "our DFT code", "known_error": "In our tests on 61 crystals, our DFT code and VASP agreed within 0.05 eV on a centre and 1 point on a share nine times in ten, but another choice of orbitals often changes a share by 10 to 60% of itself, and typically moves a centre by 0.1 eV, or by 0.3 for an early metal's d and 0.7 for a metal's p."}, "notes": ["Our DFT code projects the states on free atoms' orbitals, made orthogonal by Löwdin's method, and our own script averages over energy, so counts and shares are approximate.", "A shell's centre is the mean energy of the middle 80% of its filled states, over all its element's atoms, and its marks are the means around their 10% and 90% points. Its count includes its share of the bonds, so a formally empty shell has one too.", "Energies are from the Fermi level, and states are counted down to −12 eV, or −17 for Y 4d, In 5s and In 5p. A shell may have gaps between its marks, so its centre is a mean and needn't be a level. Weight in a distant band can pull a mark far out, and the centre too.", "Densities of states are of both spins, and are converged to about 5%, except beside narrow peaks and in dips. Those at the Fermi level are averaged over about 0.1 eV, so beside a steep edge they take in its tail.", "The rest of the states lies in shells that aren't named, such as most elements' outer s, or in no orbital, as between the atoms. Most metals' empty p shells aren't projected on, so their neighbours' counts and shares take in part of that weight.", "The d shell of Y is wide enough to take in part of the neighbours' states, so its weight in the filled states and at the Fermi level can be too high.", "These states are calculated without spin–orbit coupling, which would split In 5p."], "structure": {"cell": {"a": 4.43, "b": 5.788, "c": 8.357}, "sites": [["Y", "4i", 0, 0, 0.2919], ["Ru", "4g", 0, 0.2909, 0], ["In", "2b", 0, 0.5, 0.5]], "relaxed_in": "r²SCAN", "starting_structure": "a calculated one from the Open Quantum Materials Database"}, "values": {"filled_shells": {"Y 4d": {"electrons_per_atom": 1.9, "centre_eV": -2.01, "lower_mark_eV": -4.4, "upper_mark_eV": -0.4}, "Ru 4d": {"electrons_per_atom": 7.5, "centre_eV": -1.97, "lower_mark_eV": -3.3, "upper_mark_eV": -0.6}, "In 5s": {"electrons_per_atom": 1.1, "centre_eV": -6.17, "lower_mark_eV": -7.0, "upper_mark_eV": -2.6}, "In 5p": {"electrons_per_atom": 2.2, "centre_eV": -2.52, "lower_mark_eV": -4.0, "upper_mark_eV": -0.6}}, "states_at_the_fermi_level_per_eV_per_atom": 0.68, "mean_states_per_eV_per_atom_in_ranges_from_the_fermi_level": {"−1.5 to 0 eV": 1.06, "−0.3 to 0 eV": 0.87, "0 to 0.3 eV": 0.62, "0 to 1.5 eV": 0.75}, "shares_at_the_fermi_level_percent": {"Ru 4d": 48, "Y 4d": 28, "In 5p": 11, "In 5s": 1, "the rest": 11}, "states_at_the_fermi_level_per_eV_per_atom_of_its_element": {"Y 4d": 0.48, "Ru 4d": 0.81, "In 5s": 0.042, "In 5p": 0.38}}, "ground_state": {"method": "r²SCAN", "program": "our DFT code", "energy_above_hull_meV_per_atom": 25, "magnetic_order": "none"}, "notes_on_the_results": {"notes": ["Within 1.5 eV of the Fermi level the density of states, per eV and atom and averaged over about 0.1 eV, is highest (1.69) at −1.15 eV. It stays above half of that from −2.18 to −0.83 eV, which reaches beyond those 1.5 eV. Within 1.5 eV of the Fermi level it is lowest (0.51) at +0.40 eV."]}, "run_times": {"this_property": ["Our DFT code, r²SCAN single point with density of states (5 atoms, 10×10×10 k-mesh, 19×19×19 k-mesh for the density of states): 19 s on 16 vCPUs (AMD EPYC)."]}}